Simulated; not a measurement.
{"material": "Ir(111) on HfN(001) (rock salt structure)", "family": "metal films on ceramics with which they would react", "design": {"metal": "Ir(111)", "substrate": "HfN(001)"}, "interface": "Ir(111) on HfN(001) (rock salt structure)", "metal_structure": "fcc", "model": "A clean film on a clean face, at 0 K. It is strained to a common cell with at least six of its atoms to a layer, and never to a smaller one or a multiple of that, even where the two lattices match, so it usually meets the face at many different sites. The work of adhesion is the work to part them, or twice the metal's surface energy if that is less. The contact angle follows from it by the Young–Dupré equation.", "method": "r²SCAN+rVV10 with PAW at 450 eV, in the DFT code. The learned potential PET-MAD searched for the face's reconstruction and the film's placing, and DFT relaxed the lowest that it found, with the ceramic's lower half held and the film's outer layers rigid. There is no dipole correction. Each material's crystal and surface energy, and an insulator's band edges, were calculated once beforehand, and aren't among this design's timed runs.", "check_against_measurements": {"summary": "This method failed its check. On 45 pairs that would react, changes in the work of adhesion were 1.3 J/m² from those of liquid drops, mostly read at second hand, where 0.45 was allowed and predicting none gives 0.94. Under half of the large changes had the right sign. The drops' works were divided by 0.78, for temperature. A real drop lies on the products of its reaction, while this film lies on the unreacted crystal. The angle was not scored, and the height and any barrier are unchecked.", "properties": {}}, "work_of_adhesion_J_per_m2": 4.63, "work_to_part_J_per_m2": 4.63, "work_to_part_before_sides_relax_J_per_m2": 6.56, "work_to_part_by_PET_MAD_J_per_m2": 3.17, "given_back_as_sides_relax_J_per_m2": {"film": 0.07, "ceramic": 1.86}, "contact_angle_degrees": 54, "metal_surface_energy_J_per_m2": 2.91, "ceramic_surface_energy_mean_of_both_faces_J_per_m2": 2.04, "first_layer_above_highest_ceramic_atom_angstrom": 2.37, "first_layer_to_nearest_ceramic_atom": {"Ir–N": {"least_angstrom": 3.12, "mean_angstrom": 3.22, "film_atoms": 11, "film_atoms_near_the_least": 11, "near_means_within_angstrom": 0.35}, "Ir–Hf": {"least_angstrom": 2.66, "mean_angstrom": 2.73, "film_atoms": 11, "film_atoms_near_the_least": 11, "near_means_within_angstrom": 0.35}}, "in_the_top_angstrom_of_a_cell_of_the_bare_face": "1 N and 1 Hf", "area_angstrom2": 71.3, "film_principal_strains": [0.0597, -0.0385], "angle_as_laid_between_film_shortest_in_plane_bond_and_face_shortest_repeat_degrees": 12.5, "k_mesh": [6, 2, 1], "structure_relaxed_by_PET_MAD": {"cell_angstrom": [[3.193, 3.193, 0.0], [-12.77, 9.578, 0.0], [0.0, 0.0, 27.291]], "elements": ["N", "N", "N", "N", "N", "N", "N", "Hf", "Hf", "Hf", "Hf", "Hf", "Hf", "Hf", "N", "N", "N", "N", "N", "N", "N", "Hf", "Hf", "Hf", "Hf", "Hf", "Hf", "Hf", "N", "N", "N", "N", "N", "N", "N", "Hf", "Hf", "Hf", "Hf", "Hf", "Hf", "Hf", "N", "N", "N", "N", "N", "N", "N", "Hf", "Hf", "Hf", "Hf", "Hf", "Hf", "Hf", "Ir", "Ir", "Ir", "Ir", "Ir", "Ir", "Ir", "Ir", "Ir", "Ir", "Ir", "Ir", "Ir", "Ir", "Ir", "Ir", "Ir", "Ir", "Ir", "Ir", "Ir", "Ir", "Ir", "Ir", "Ir", "Ir", "Ir", "Ir", "Ir", "Ir", "Ir", "Ir", "Ir", "Ir", "Ir", "Ir", "Ir", "Ir", "Ir", "Ir", "Ir", "Ir", "Ir", "Ir"], "positions_angstrom": [[-7.982, 11.174, 5.5], [-4.789, 7.981, 5.5], [-7.982, 7.981, 5.5], [-1.596, 4.788, 5.5], [-4.789, 4.788, 5.5], [-11.174, 11.174, 5.5], [-1.596, 1.596, 5.5], [-9.578, 9.578, 5.663], [-6.385, 6.385, 5.663], [-6.385, 9.578, 5.663], [-3.192, 3.192, 5.663], [-3.192, 6.385, 5.663], [-9.578, 12.77, 5.663], [0.0, 3.192, 5.663], [-9.578, 9.578, 7.816], [-6.385, 6.385, 7.816], [-6.385, 9.578, 7.816], [-3.193, 3.193, 7.816], [-3.193, 6.385, 7.816], [0.0, 0.0, 7.816], [0.0, 3.193, 7.816], [-7.982, 11.174, 7.816], [-4.789, 7.982, 7.816], [-7.982, 7.982, 7.816], [-1.596, 4.789, 7.816], [-4.789, 4.789, 7.816], [1.596, 1.596, 7.816], [-1.596, 1.596, 7.816], [-7.985, 11.172, 10.154], [-4.783, 7.988, 10.157], [-7.985, 7.979, 10.155], [-1.601, 4.785, 10.159], [-4.787, 4.793, 10.152], [1.602, 1.603, 10.158], [-1.594, 1.598, 10.151], [-9.584, 9.575, 10.146], [-6.38, 6.391, 10.145], [-6.391, 9.573, 10.146], [-3.2, 3.188, 10.144], [-3.194, 6.39, 10.146], [0.004, 0.008, 10.146], [0.002, 3.193, 10.146], [-9.59, 9.569, 12.241], [-6.377, 6.4, 12.244], [-6.397, 9.566, 12.239], [-3.206, 3.182, 12.232], [-3.188, 6.389, 12.248], [3.204, 3.204, 12.244], [-0.002, 3.198, 12.248], [-8.008, 11.147, 12.768], [-4.743, 8.02, 12.771], [-8.018, 7.954, 12.762], [-1.644, 4.746, 12.738], [-4.78, 4.812, 12.783], [1.634, 1.647, 12.769], [-1.586, 1.604, 12.784], [-4.342, 12.251, 15.185], [-4.886, 9.608, 15.184], [-6.319, 14.237, 15.184], [-6.864, 11.581, 15.185], [-11.53, 13.073, 15.186], [-8.943, 13.679, 15.165], [-13.578, 15.108, 15.17], [-11.011, 15.729, 15.191], [-15.62, 17.165, 15.184], [-12.968, 17.688, 15.188], [-15.009, 19.746, 15.167], [-6.382, 10.111, 17.428], [-3.781, 10.699, 17.411], [-8.418, 12.144, 17.413], [-5.816, 12.738, 17.427], [-10.469, 14.183, 17.418], [-7.848, 14.744, 17.42], [-12.484, 16.216, 17.433], [-9.867, 16.789, 17.417], [-14.514, 18.227, 17.419], [-15.099, 15.636, 17.416], [-17.146, 17.657, 17.42], [-5.3, 11.208, 19.577], [-5.88, 8.596, 19.577], [-7.331, 13.24, 19.577], [-7.912, 10.627, 19.577], [-9.363, 15.271, 19.577], [-9.944, 12.659, 19.577], [-11.395, 17.303, 19.577], [-11.975, 14.691, 19.577], [-13.426, 19.335, 19.577], [-14.007, 16.722, 19.577], [-16.038, 18.754, 19.577], [-4.236, 12.272, 21.791], [-4.816, 9.66, 21.791], [-6.267, 14.304, 21.791], [-6.848, 11.692, 21.791], [-11.492, 13.143, 21.791], [-8.879, 13.723, 21.791], [-13.523, 15.174, 21.791], [-10.911, 15.755, 21.791], [-15.555, 17.206, 21.791], [-12.943, 17.787, 21.791], [-14.974, 19.818, 21.791]]}, "structure_relaxed_by_DFT": {"cell_angstrom": [[3.193, 3.193, 0.0], [-12.77, 9.578, 0.0], [0.0, 0.0, 27.291]], "elements": ["N", "N", "N", "N", "N", "N", "N", "Hf", "Hf", "Hf", "Hf", "Hf", "Hf", "Hf", "N", "N", "N", "N", "N", "N", "N", "Hf", "Hf", "Hf", "Hf", "Hf", "Hf", "Hf", "N", "N", "N", "N", "N", "N", "N", "Hf", "Hf", "Hf", "Hf", "Hf", "Hf", "Hf", "N", "N", "N", "N", "N", "N", "N", "Hf", "Hf", "Hf", "Hf", "Hf", "Hf", "Hf", "Ir", "Ir", "Ir", "Ir", "Ir", "Ir", "Ir", "Ir", "Ir", "Ir", "Ir", "Ir", "Ir", "Ir", "Ir", "Ir", "Ir", "Ir", "Ir", "Ir", "Ir", "Ir", "Ir", "Ir", "Ir", "Ir", "Ir", "Ir", "Ir", "Ir", "Ir", "Ir", "Ir", "Ir", "Ir", "Ir", "Ir", "Ir", "Ir", "Ir", "Ir", "Ir", "Ir", "Ir"], "positions_angstrom": [[-7.982, 11.174, 5.5], [-4.789, 7.981, 5.5], [-7.982, 7.981, 5.5], [-1.596, 4.788, 5.5], [-4.789, 4.788, 5.5], [-11.174, 11.174, 5.5], [-1.596, 1.596, 5.5], [-9.578, 9.578, 5.663], [-6.385, 6.385, 5.663], [-6.385, 9.578, 5.663], [-3.192, 3.192, 5.663], [-3.192, 6.385, 5.663], [-9.578, 12.77, 5.663], [0.0, 3.192, 5.663], [-9.578, 9.578, 7.816], [-6.385, 6.385, 7.816], [-6.385, 9.578, 7.816], [-3.193, 3.193, 7.816], [-3.193, 6.385, 7.816], [0.0, 0.0, 7.816], [0.0, 3.193, 7.816], [-7.982, 11.174, 7.816], [-4.789, 7.982, 7.816], [-7.982, 7.982, 7.816], [-1.596, 4.789, 7.816], [-4.789, 4.789, 7.816], [1.596, 1.596, 7.816], [-1.596, 1.596, 7.816], [-7.987, 11.168, 10.122], [-4.787, 7.983, 10.126], [-7.987, 7.976, 10.122], [-1.603, 4.782, 10.125], [-4.79, 4.788, 10.122], [1.598, 1.598, 10.127], [-1.598, 1.595, 10.122], [-9.583, 9.571, 10.148], [-6.381, 6.388, 10.146], [-6.392, 9.572, 10.147], [-3.2, 3.184, 10.147], [-3.193, 6.386, 10.146], [0.004, 0.004, 10.146], [0.0, 3.191, 10.146], [-9.592, 9.562, 12.218], [-6.377, 6.393, 12.219], [-6.402, 9.562, 12.218], [-3.211, 3.174, 12.216], [-3.191, 6.385, 12.219], [3.2, 3.201, 12.22], [-0.003, 3.193, 12.219], [-8.014, 11.137, 12.779], [-4.749, 8.012, 12.767], [-8.022, 7.944, 12.776], [-1.648, 4.738, 12.759], [-4.784, 4.802, 12.781], [1.63, 1.637, 12.767], [-1.59, 1.596, 12.782], [-4.354, 12.281, 15.154], [-4.872, 9.6, 15.159], [-6.331, 14.253, 15.159], [-6.837, 11.572, 15.155], [-11.505, 13.057, 15.152], [-8.96, 13.706, 15.14], [-13.57, 15.109, 15.157], [-11.009, 15.736, 15.16], [-15.644, 17.198, 15.15], [-12.966, 17.694, 15.16], [-14.982, 19.73, 15.139], [-6.376, 10.112, 17.386], [-3.776, 10.706, 17.366], [-8.411, 12.147, 17.368], [-5.813, 12.742, 17.385], [-10.468, 14.193, 17.382], [-7.843, 14.748, 17.38], [-12.481, 16.218, 17.389], [-9.862, 16.795, 17.373], [-14.503, 18.227, 17.382], [-15.092, 15.64, 17.37], [-17.143, 17.663, 17.381], [-5.29, 11.217, 19.544], [-5.87, 8.605, 19.544], [-7.321, 13.249, 19.544], [-7.902, 10.637, 19.544], [-9.353, 15.28, 19.544], [-9.934, 12.668, 19.544], [-11.385, 17.312, 19.544], [-11.965, 14.7, 19.544], [-13.416, 19.344, 19.544], [-13.997, 16.732, 19.544], [-16.029, 18.763, 19.544], [-4.226, 12.281, 21.758], [-4.806, 9.669, 21.758], [-6.257, 14.313, 21.758], [-6.838, 11.701, 21.758], [-11.482, 13.152, 21.758], [-8.869, 13.732, 21.758], [-13.513, 15.184, 21.758], [-10.901, 15.764, 21.758], [-15.545, 17.215, 21.758], [-12.933, 17.796, 21.758], [-14.964, 19.828, 21.758]]}, "notes_on_the_results": {"warnings": ["The ceramic's top, from which the height is taken, is at its highest Hf, and 0.40 Å above the bare face's. Of the atoms in its outer 1 Å, 7 of 7 Hf have risen by 0.51 to 0.54 Å and 7 of 7 N have sunk by 0.16 to 0.17 Å.", "The ceramic itself would cleave for less than the work of adhesion, at 4.09 J/m².", "By PET-MAD's energies of known phases, these two would react, by 0.15 eV an atom. This is their contact before any new phase has grown."]}, "run_times": ["search of a film's placings with PET-MAD (100 atoms): 66 s on 16 vCPUs (AMD EPYC).", "r²SCAN+rVV10 relaxation of a slab, 5 runs (44 to 100 atoms): 66 to 1,448 s each on 16 vCPUs (Intel Xeon)."]}